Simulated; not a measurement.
{"formula": "K2AgVS4", "space_group": "Fddd", "property": "relaxed structure and ground state", "method": {"name": "optB88-vdW", "program": "VASP 6.6.1", "in_general": "The crystal is relaxed with density functional theory in VASP, a plane-wave PAW code, using optB88-vdW, a nonlocal van der Waals functional, with spin. DFT starts from a learned potential's guess (PET-MAD or PET-OMat) where that lies near the starting structure, and from the starting structure too where the guess goes far. A few collinear magnetic orders are tried wherever a moment survives, and the relaxation keeps the starting symmetry unless such an order lowers it. All this is at 0 K, for perfectly ordered crystals, without zero-point energy, spin–orbit coupling or a Hubbard U. VASP gives the energies, forces and stresses, and our own optimiser moves the atoms and the cell, with the stress corrected for the finite cutoff."}, "values": {"volume_Å3_per_atom": 25.54, "density_g_per_cm3": 2.97, "formation_energy_eV_per_atom": -1.062, "band_gap_eV": 1.29, "least_direct_gap_eV": 1.38, "magnetic_order": "none"}, "structure": {"origin_choice": 2, "cell": {"a": 5.8, "b": 12.823, "c": 21.977}, "sites": [["K", "16g", 0.125, 0.125, 0.4429], ["Ag", "8a", 0.125, 0.125, 0.125], ["V", "8b", 0.125, 0.125, 0.625], ["S", "32h", 0.0777, 0.2724, 0.9337]], "relaxed_in": "optB88-vdW", "starting_structure": "a measured one from the Crystallography Open Database", "before_relaxation": {"space_group": "Fddd", "origin_choice": 2, "cell": {"a": 5.807, "b": 12.939, "c": 22.296}, "sites": [["K", "16g", 0.125, 0.125, 0.4442], ["Ag", "8a", 0.125, 0.125, 0.125], ["V", "8b", 0.125, 0.125, 0.625], ["S", "32h", 0.0781, 0.2739, 0.9324]]}}, "measured": ["Measured at an unlisted temperature: a = 5.807 Å, b = 12.939 Å and c = 22.296 Å (Bensch and Dürichen, Chemische Berichte, 1996; COD 1509426). The relaxed volume is 2.4% smaller. In the measured cell, the relaxed fractional coordinates put every atom within 0.04 Å of its measured place."], "notes_on_the_results": {"notes": ["Relaxed K₂AgVS₄: space group Fddd, 16 atoms in the primitive cell, 25.54 Å³ per atom, 2.97 g/cm³", "Neighbours: K has 8 S at 3.23 to 3.70 Å. Ag has 4 S at 2.52 Å and 2 V at 2.90 Å [AgS₄ tetrahedron, angles 94 to 119°]. V has 4 S at 2.19 Å and 2 Ag at 2.90 Å [VS₄ tetrahedron, angles 106 to 115°]. S has 1 V at 2.19 Å, 1 Ag at 2.52 Å (V–S–Ag 76°) and 4 K at 3.23 to 3.70 Å. The shortest K–Ag distance is 3.82 Å and K–V 3.82 Å.", "Formation energy: −1.062 eV per atom, from bcc K (space group Im-3m), fcc Ag (space group Fm-3m), bcc V (space group Im-3m) and orthorhombic S₈ (space group Fddd).", "Magnetism: no moments survive from a start with parallel spins.", "Band gap (optB88-vdW): 1.29 eV, indirect, from a point near k = (0.49, 0, 0) to Γ. The least direct gap is 1.38 eV, at a point near k = (0.49, 0, 0). Here k is in the reciprocal axes of the conventional cell."]}, "run_times": {"this_calculation": ["VASP, optB88-vdW single point, 2 runs (16 atoms): 77 s (75 k-points) and 98 s (15 k-points, spin-polarised, light settings) on 32 vCPUs (AMD EPYC).", "The learned potential PET-OMat, finite-difference Hessian to precondition DFT's relaxation (16 atoms): 7 s on 4 vCPUs (AMD EPYC).", "VASP, optB88-vdW relaxation (16 atoms, 15 k-points, 4 steps): 3.5 min on 32 vCPUs (Intel Xeon).", "VASP, optB88-vdW single point with band energies (16 atoms, 32 k-points, bands at 95 k-points): 3.9 min on 32 vCPUs (AMD EPYC).", "Together these used 5.5 vCPU-hours."]}}